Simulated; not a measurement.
{"material": "amorphous Ti₀.₆Pr₀.₄O₁.₈ on GaN", "family": "amorphous insulators on GaN and silicon carbide", "design": {"channel": "GaN", "host": "Ti", "guest": "Pr", "share": 0.4, "nitrogen": 0}, "what": "one periodic stack of amorphous Ti₀.₆Pr₀.₄O₁.₈ and GaN(0001), with two interfaces", "formula": "Ga120Pr14Ti21H18N120O72", "method": "Quenched from the melt with the learned potential PET-MAD, and partly relaxed in r²SCAN (our DFT code) with the channel's inner planes held. The barriers use this stack's line-up, HSE06 edges for the channel, and dielectric-dependent PBE0 edges for the vibrating glass. The channel is two mirrored halves, whose backs are capped with hydrogen and face each other across a gap.", "check_against_measurements": {"summary": "Barriers for holes were compared with 18 photoemission values from three groups, mostly of simple oxides on GaN. A change of insulator within one group's values was 0.63 eV off, against 1.03 eV for predicting no change, but among the metal oxides alone it was hardly better than predicting no change. Barriers for electrons failed the same check (1.6 eV off, no better than no change), and oxynitrides, the interface's own dipole and the other properties are unchecked.", "properties": {"barrier for holes": {"bar": "missed, with an error in a change of 0.63 eV, where 0.5 was allowed and predicting no change gives 1.03", "least_change_taken_as_resolved": "0.65 eV"}}, "failed": {"barrier for electrons": "an error in a change of 1.63 eV, against a bar of 0.50 and 1.60 for predicting no change"}}, "known_limit": "Against 12 measured cases on GaN and SiC, ten of this method's conduction edges were within about 0.8 eV, as often high as low. MgO's was about 3 eV too low, and that of an oxide of Al and Ti 1.5 eV too high. So a change in the barrier for electrons between insulators was no better than predicting none. Where our DFT code holds a lanthanide's 4f shell in the core, it uses pslibrary's PAW files with an added f projector. That projector was set by agreement with VASP, so a repeat in VASP isn't wholly independent.", "caveats": ["The learned potential treated Pr as La. DFT has Pr with its 4f shell in the core, so the edges leave out any 4f levels.", "By our own rule, a cell is partly crystallised if its cations' strongest Bragg peak is over half a perfect crystal's. Glassy ones have 0.15 to 0.4 of it, and some lie between.", "The hybrid's gaps of these glasses can miss those of real films by about 2 eV either way. Silica's is 9.9 eV against a measured 8.9 (Afanas'ev and Stesmans, 2000), and MgO's barriers on GaN are 2.3 eV for holes and 0.1 for electrons, against a measured 1.2 and 2.8 (Supardan and colleagues, 2019)."], "against_photoemission": "This very pair wasn't compared. In the check's TiO₂ on GaN, the insulator's conduction edge over the channel's valence edge is 0.53 eV above one group's measured value, and the barrier for holes is 0.34 eV above one group's measured value. This design may miss by another amount.", "quench_ps": 13.8, "partly_crystallised": false, "strongest_bragg_peak_of_the_cations": 0.295, "barriers_ev": {"electrons": 1.334, "holes": 0.652}, "r2scan_gap_at_one_k_point_ev": 1.959, "largest_force_left_ev_angstrom": 0.552, "structure_from_learned_potential": {"lattice_angstrom": [[9.567, 5.524, 0.0], [-9.567, 5.524, 0.0], [0.0, 0.0, 44.426]], "sites_fractional": [["Ga", 0.9974, 0.5007, 0.6322], ["Ga", 0.1603, 0.8357, 0.6311], ["Ga", 0.9946, 0.0018, 0.6287], ["Ga", 0.1626, 0.334, 0.6311], ["Ga", 0.3266, 0.6645, 0.6319], ["Ga", 0.3295, 0.1669, 0.6299], ["Ga", 0.4912, 0.4958, 0.6309], ["Ga", 0.6644, 0.8339, 0.632], ["Ga", 0.496, 0.9984, 0.6305], ["Ga", 0.655, 0.3268, 0.6323], ["Ga", 0.8267, 0.6667, 0.6307], ["Ga", 0.8288, 0.1661, 0.6307], ["N", 0.1615, 0.669, 0.6175], ["N", 0.3302, 0.9995, 0.6168], ["N", 0.164, 0.1686, 0.6162], ["N", 0.3276, 0.4999, 0.6165], ["N", 0.4957, 0.8303, 0.6179], ["N", 0.4957, 0.3324, 0.6161], ["N", 0.658, 0.6644, 0.6174], ["N", 0.827, 0.9991, 0.6159], ["N", 0.6623, 0.1659, 0.6168], ["N", 0.8264, 0.4968, 0.6191], ["N", 0.9924, 0.8323, 0.6161], ["N", 0.9958, 0.3338, 0.617], ["Ga", 0.1661, 0.667, 0.5734], ["Ga", 0.3331, 0.9998, 0.5729], ["Ga", 0.1668, 0.1675, 0.5725], ["Ga", 0.3326, 0.5, 0.573], ["Ga", 0.4995, 0.8326, 0.5735], ["Ga", 0.5, 0.3334, 0.5727], ["Ga", 0.6653, 0.6665, 0.5733], ["Ga", 0.8321, 0.9998, 0.5725], ["Ga", 0.6664, 0.1669, 0.573], ["Ga", 0.8324, 0.4991, 0.5739], ["Ga", 0.9992, 0.833, 0.5726], ["Ga", 0.9996, 0.3334, 0.5732], ["N", 0.0, 0.5, 0.5587], ["N", 0.1667, 0.8333, 0.5587], ["N", 0.0, 0.0, 0.5587], ["N", 0.1667, 0.3333, 0.5587], ["N", 0.3333, 0.6667, 0.5587], ["N", 0.3333, 0.1667, 0.5587], ["N", 0.5, 0.5, 0.5587], ["N", 0.6667, 0.8333, 0.5587], ["N", 0.5, 0.0, 0.5587], ["N", 0.6667, 0.3333, 0.5587], ["N", 0.8333, 0.6667, 0.5587], ["N", 0.8333, 0.1667, 0.5587], ["Ga", 0.0, 0.5, 0.5146], ["Ga", 0.1667, 0.8333, 0.5146], ["Ga", 0.0, 0.0, 0.5146], ["Ga", 0.1667, 0.3333, 0.5146], ["Ga", 0.3333, 0.6667, 0.5146], ["Ga", 0.3333, 0.1667, 0.5146], ["Ga", 0.5, 0.5, 0.5146], ["Ga", 0.6667, 0.8333, 0.5146], ["Ga", 0.5, 0.0, 0.5146], ["Ga", 0.6667, 0.3333, 0.5146], ["Ga", 0.8333, 0.6667, 0.5146], ["Ga", 0.8333, 0.1667, 0.5146], ["N", 0.1667, 0.6667, 0.5002], ["N", 0.3333, 1.0, 0.5002], ["N", 0.1667, 0.1667, 0.5002], ["N", 0.3333, 0.5, 0.5002], ["N", 0.5, 0.8333, 0.5002], ["N", 0.5, 0.3333, 0.5002], ["N", 0.6667, 0.6667, 0.5002], ["N", 0.8333, 1.0, 0.5002], ["N", 0.6667, 0.1667, 0.5002], ["N", 0.8333, 0.5, 0.5002], ["N", 0.0, 0.8333, 0.5002], ["N", 1.0, 0.3333, 0.5002], ["Ga", 0.1667, 0.6667, 0.4562], ["Ga", 0.3333, 1.0, 0.4562], ["Ga", 0.1667, 0.1667, 0.4562], ["Ga", 0.3333, 0.5, 0.4562], ["Ga", 0.5, 0.8333, 0.4562], ["Ga", 0.5, 0.3333, 0.4562], ["Ga", 0.6667, 0.6667, 0.4562], ["Ga", 0.8333, 1.0, 0.4562], ["Ga", 0.6667, 0.1667, 0.4562], ["Ga", 0.8333, 0.5, 0.4562], ["Ga", 0.0, 0.8333, 0.4562], ["Ga", 1.0, 0.3333, 0.4562], ["N", 0.0, 0.5, 0.4418], ["N", 0.1667, 0.8333, 0.4418], ["N", 0.0, 0.0, 0.4418], ["N", 0.1667, 0.3333, 0.4418], ["N", 0.3333, 0.6667, 0.4418], ["N", 0.3333, 0.1667, 0.4418], ["N", 0.5, 0.5, 0.4418], ["N", 0.6667, 0.8333, 0.4418], ["N", 0.5, 0.0, 0.4418], ["N", 0.6667, 0.3333, 0.4418], ["N", 0.8333, 0.6667, 0.4418], ["N", 0.8333, 0.1667, 0.4418], ["Ga", 0.0, 0.5, 0.3977], ["Ga", 0.1667, 0.8333, 0.3977], ["Ga", 0.0, 0.0, 0.3977], ["Ga", 0.1667, 0.3333, 0.3977], ["Ga", 0.3333, 0.6667, 0.3977], ["Ga", 0.3333, 0.1667, 0.3977], ["Ga", 0.5, 0.5, 0.3977], ["Ga", 0.6667, 0.8333, 0.3977], ["Ga", 0.5, 0.0, 0.3977], ["Ga", 0.6667, 0.3333, 0.3977], ["Ga", 0.8333, 0.6667, 0.3977], ["Ga", 0.8333, 0.1667, 0.3977], ["N", 0.1667, 0.6667, 0.3833], ["N", 0.3333, 1.0, 0.3833], ["N", 0.1667, 0.1667, 0.3833], ["N", 0.3333, 0.5, 0.3833], ["N", 0.5, 0.8333, 0.3833], ["N", 0.5, 0.3333, 0.3833], ["N", 0.6667, 0.6667, 0.3833], ["N", 0.8333, 1.0, 0.3833], ["N", 0.6667, 0.1667, 0.3833], ["N", 0.8333, 0.5, 0.3833], ["N", 0.0, 0.8333, 0.3833], ["N", 1.0, 0.3333, 0.3833], ["H", 0.3333, 1.0, 0.3603], ["H", 0.1667, 0.1667, 0.3603], ["H", 0.3333, 0.5, 0.3603], ["H", 0.5, 0.8333, 0.3603], ["H", 0.6667, 0.6667, 0.3603], ["H", 0.6667, 0.1667, 0.3603], ["H", 0.8333, 0.5, 0.3603], ["H", 0.0, 0.8333, 0.3603], ["H", 1.0, 0.3333, 0.3603], ["Ga", 0.0003, 0.5008, 0.0099], ["Ga", 0.1666, 0.8328, 0.0011], ["Ga", 0.0051, 0.9989, 0.0004], ["Ga", 0.1735, 0.3328, 0.0004], ["Ga", 0.3377, 0.667, 0.9972], ["Ga", 0.3389, 0.1631, 0.9958], ["Ga", 0.504, 0.5022, 0.9958], ["Ga", 0.6759, 0.8385, 0.0012], ["Ga", 0.5006, 0.9949, 0.9981], ["Ga", 0.6694, 0.3337, 0.9987], ["Ga", 0.834, 0.6686, 0.0032], ["Ga", 0.836, 0.1662, 0.0003], ["N", 0.1709, 0.6669, 0.0143], ["N", 0.3361, 0.9977, 0.0135], ["N", 0.1728, 0.1651, 0.0135], ["N", 0.3389, 0.5027, 0.0133], ["N", 0.5024, 0.8314, 0.0137], ["N", 0.5023, 0.3343, 0.0121], ["N", 0.6655, 0.6661, 0.0147], ["N", 0.8425, 0.0053, 0.0154], ["N", 0.6675, 0.1651, 0.0132], ["N", 0.8326, 0.4992, 0.0158], ["N", 0.0026, 0.834, 0.016], ["N", 0.003, 0.3336, 0.0145], ["Ga", 0.1703, 0.6693, 0.0594], ["Ga", 0.3347, 0.0013, 0.0577], ["Ga", 0.1682, 0.166, 0.0578], ["Ga", 0.3354, 0.5013, 0.0575], ["Ga", 0.5001, 0.8333, 0.0578], ["Ga", 0.4994, 0.3337, 0.0569], ["Ga", 0.6647, 0.6658, 0.0584], ["Ga", 0.8347, 0.0003, 0.0589], ["Ga", 0.6661, 0.166, 0.0577], ["Ga", 0.8306, 0.4994, 0.0601], ["Ga", 0.0006, 0.8342, 0.0593], ["Ga", 0.0005, 0.3308, 0.0595], ["N", 0.0, 0.5, 0.0729], ["N", 0.1667, 0.8333, 0.0729], ["N", 0.0, 0.0, 0.0729], ["N", 0.1667, 0.3333, 0.0729], ["N", 0.3333, 0.6667, 0.0729], ["N", 0.3333, 0.1667, 0.0729], ["N", 0.5, 0.5, 0.0729], ["N", 0.6667, 0.8333, 0.0729], ["N", 0.5, 0.0, 0.0729], ["N", 0.6667, 0.3333, 0.0729], ["N", 0.8333, 0.6667, 0.0729], ["N", 0.8333, 0.1667, 0.0729], ["Ga", 0.0, 0.5, 0.1169], ["Ga", 0.1667, 0.8333, 0.1169], ["Ga", 0.0, 0.0, 0.1169], ["Ga", 0.1667, 0.3333, 0.1169], ["Ga", 0.3333, 0.6667, 0.1169], ["Ga", 0.3333, 0.1667, 0.1169], ["Ga", 0.5, 0.5, 0.1169], ["Ga", 0.6667, 0.8333, 0.1169], ["Ga", 0.5, 0.0, 0.1169], ["Ga", 0.6667, 0.3333, 0.1169], ["Ga", 0.8333, 0.6667, 0.1169], ["Ga", 0.8333, 0.1667, 0.1169], ["N", 0.1667, 0.6667, 0.1313], ["N", 0.3333, 1.0, 0.1313], ["N", 0.1667, 0.1667, 0.1313], ["N", 0.3333, 0.5, 0.1313], ["N", 0.5, 0.8333, 0.1313], ["N", 0.5, 0.3333, 0.1313], ["N", 0.6667, 0.6667, 0.1313], ["N", 0.8333, 1.0, 0.1313], ["N", 0.6667, 0.1667, 0.1313], ["N", 0.8333, 0.5, 0.1313], ["N", 0.0, 0.8333, 0.1313], ["N", 1.0, 0.3333, 0.1313], ["Ga", 0.1667, 0.6667, 0.1754], ["Ga", 0.3333, 1.0, 0.1754], ["Ga", 0.1667, 0.1667, 0.1754], ["Ga", 0.3333, 0.5, 0.1754], ["Ga", 0.5, 0.8333, 0.1754], ["Ga", 0.5, 0.3333, 0.1754], ["Ga", 0.6667, 0.6667, 0.1754], ["Ga", 0.8333, 1.0, 0.1754], ["Ga", 0.6667, 0.1667, 0.1754], ["Ga", 0.8333, 0.5, 0.1754], ["Ga", 0.0, 0.8333, 0.1754], ["Ga", 1.0, 0.3333, 0.1754], ["N", 0.0, 0.5, 0.1898], ["N", 0.1667, 0.8333, 0.1898], ["N", 0.0, 0.0, 0.1898], ["N", 0.1667, 0.3333, 0.1898], ["N", 0.3333, 0.6667, 0.1898], ["N", 0.3333, 0.1667, 0.1898], ["N", 0.5, 0.5, 0.1898], ["N", 0.6667, 0.8333, 0.1898], ["N", 0.5, 0.0, 0.1898], ["N", 0.6667, 0.3333, 0.1898], ["N", 0.8333, 0.6667, 0.1898], ["N", 0.8333, 0.1667, 0.1898], ["Ga", 0.0, 0.5, 0.2338], ["Ga", 0.1667, 0.8333, 0.2338], ["Ga", 0.0, 0.0, 0.2338], ["Ga", 0.1667, 0.3333, 0.2338], ["Ga", 0.3333, 0.6667, 0.2338], ["Ga", 0.3333, 0.1667, 0.2338], ["Ga", 0.5, 0.5, 0.2338], ["Ga", 0.6667, 0.8333, 0.2338], ["Ga", 0.5, 0.0, 0.2338], ["Ga", 0.6667, 0.3333, 0.2338], ["Ga", 0.8333, 0.6667, 0.2338], ["Ga", 0.8333, 0.1667, 0.2338], ["N", 0.1667, 0.6667, 0.2483], ["N", 0.3333, 1.0, 0.2483], ["N", 0.1667, 0.1667, 0.2483], ["N", 0.3333, 0.5, 0.2483], ["N", 0.5, 0.8333, 0.2483], ["N", 0.5, 0.3333, 0.2483], ["N", 0.6667, 0.6667, 0.2483], ["N", 0.8333, 1.0, 0.2483], ["N", 0.6667, 0.1667, 0.2483], ["N", 0.8333, 0.5, 0.2483], ["N", 0.0, 0.8333, 0.2483], ["N", 1.0, 0.3333, 0.2483], ["H", 0.3333, 1.0, 0.2712], ["H", 0.1667, 0.1667, 0.2712], ["H", 0.3333, 0.5, 0.2712], ["H", 0.5, 0.8333, 0.2712], ["H", 0.6667, 0.6667, 0.2712], ["H", 0.6667, 0.1667, 0.2712], ["H", 0.8333, 0.5, 0.2712], ["H", 0.0, 0.8333, 0.2712], ["H", 1.0, 0.3333, 0.2712], ["O", 0.1371, 0.8158, 0.9598], ["Pr", 0.3102, 0.8873, 0.9213], ["O", 0.7184, 0.0108, 0.7782], ["Pr", 0.9161, 0.1835, 0.8658], ["O", 0.6496, 0.6775, 0.7242], ["O", 0.7043, 0.3503, 0.9579], ["O", 0.8544, 0.5966, 0.7323], ["Pr", 0.8094, 0.3907, 0.7089], ["O", 0.514, 0.8379, 0.7233], ["O", 0.1932, 0.0403, 0.8234], ["Ti", 0.3291, 0.3337, 0.6982], ["O", 0.6433, 0.4596, 0.7853], ["O", 0.1178, 0.7627, 0.8487], ["O", 0.7104, 0.8748, 0.9611], ["O", 0.7585, 0.9801, 0.8418], ["O", 0.9962, 0.0272, 0.67], ["O", 0.1374, 0.9812, 0.7656], ["Ti", 0.1111, 0.6884, 0.8116], ["O", 0.151, 0.3324, 0.6734], ["Ti", 0.8189, 0.1583, 0.7568], ["Pr", 0.1113, 0.7729, 0.7391], ["Pr", 0.1905, 0.4068, 0.782], ["O", 0.4466, 0.4489, 0.6708], ["O", 0.3382, 0.44, 0.8281], ["O", 0.9734, 0.8738, 0.7156], ["Ti", 0.1324, 0.0036, 0.6929], ["O", 0.9789, 0.4353, 0.8786], ["Ti", 0.002, 0.609, 0.8832], ["Ti", 0.161, 0.5076, 0.696], ["O", 0.4667, 0.8227, 0.8885], ["Pr", 0.5477, 0.7334, 0.9278], ["Pr", 0.1181, 0.4773, 0.9328], ["O", 0.4565, 0.1247, 0.7759], ["O", 0.3204, 0.4774, 0.7209], ["O", 0.6299, 0.6802, 0.8687], ["Ti", 0.9848, 0.8077, 0.9396], ["Pr", 0.298, 0.6027, 0.8616], ["O", 0.6913, 0.2708, 0.8273], ["O", 0.5002, 0.003, 0.8316], ["O", 0.1867, 0.6711, 0.8981], ["O", 0.1495, 0.1722, 0.7148], ["O", 0.3161, 0.1597, 0.6719], ["Ti", 0.2718, 0.2383, 0.8329], ["O", 0.4859, 0.7616, 0.8286], ["O", 0.9601, 0.9104, 0.8524], ["O", 0.176, 0.3379, 0.9597], ["Ti", 0.3039, 0.1314, 0.759], ["O", 0.004, 0.4967, 0.674], ["O", 0.4401, 0.2761, 0.722], ["O", 0.6841, 0.8556, 0.6744], ["Ti", 0.8724, 0.0338, 0.9369], ["O", 0.5705, 0.2867, 0.8935], ["Ti", 0.5842, 0.9335, 0.856], ["O", 0.3257, 0.6716, 0.9555], ["O", 0.7768, 0.7497, 0.7856], ["O", 0.9605, 0.6461, 0.7874], ["O", 0.5216, 0.5195, 0.9537], ["Ti", 0.7965, 0.6119, 0.7699], ["O", 0.2954, 0.0113, 0.7187], ["O", 0.9802, 0.3164, 0.7186], ["Pr", 0.264, 0.2534, 0.9232], ["O", 0.462, 0.2682, 0.8311], ["Ti", 0.4787, 0.6577, 0.7318], ["O", 0.0926, 0.8776, 0.9026], ["O", 0.943, 0.5969, 0.9216], ["O", 0.8525, 0.1709, 0.9581], ["O", 0.5001, 0.9826, 0.9563], ["Ti", 0.166, 0.9695, 0.862], ["Ti", 0.6182, 0.2798, 0.7937], ["O", 0.1401, 0.87, 0.6707], ["O", 0.6187, 0.1312, 0.7187], ["O", 0.8159, 0.0402, 0.7208], ["O", 0.0849, 0.2173, 0.8258], ["Pr", 0.964, 0.9958, 0.8005], ["O", 0.5029, 0.9995, 0.6724], ["O", 0.84, 0.6171, 0.8688], ["O", 0.0001, 0.9762, 0.9573], ["O", 0.6148, 0.2919, 0.6736], ["O", 0.8042, 0.6797, 0.6717], ["O", 0.8181, 0.7846, 0.9148], ["O", 0.3474, 0.15, 0.9548], ["Ti", 0.4694, 0.1467, 0.6991], ["O", 0.2893, 0.2626, 0.7801], ["O", 0.2382, 0.7932, 0.7838], ["O", 0.8391, 0.674, 0.9625], ["Pr", 0.568, 0.6016, 0.8185], ["O", 0.1569, 0.594, 0.7295], ["Ti", 0.7946, 0.7917, 0.6983], ["Ti", 0.9779, 0.1728, 0.6983], ["Pr", 0.4798, 0.8934, 0.7863], ["O", 0.6581, 0.1197, 0.8755], ["O", 0.014, 0.1643, 0.9113], ["Pr", 0.6602, 0.1602, 0.9282], ["O", 0.7593, 0.2918, 0.7651], ["O", 0.8228, 0.1551, 0.6721], ["O", 0.2829, 0.4711, 0.9025], ["O", 0.4479, 0.6415, 0.7708], ["O", 0.2958, 0.6367, 0.6727], ["O", 0.2232, 0.1704, 0.8712], ["O", 0.7453, 0.992, 0.9085], ["Pr", 0.6937, 0.5025, 0.9243], ["Ti", 0.5324, 0.1811, 0.8589], ["O", 0.1412, 0.5452, 0.8166], ["Ti", 0.6352, 0.9874, 0.6981], ["Ti", 0.8191, 0.7688, 0.8744], ["O", 0.9837, 0.2006, 0.7717], ["O", 0.3502, 0.0259, 0.8747]]}, "structure_after_r2scan": {"lattice_angstrom": [[9.567, 5.524, 0.0], [-9.567, 5.524, 0.0], [0.0, 0.0, 44.426]], "sites_fractional": [["Ga", 0.9993, 0.5011, 0.6326], ["Ga", 0.1602, 0.8343, 0.6313], ["Ga", 0.9923, 0.9989, 0.6305], ["Ga", 0.1625, 0.3326, 0.631], ["Ga", 0.329, 0.6635, 0.6323], ["Ga", 0.3279, 0.1651, 0.6302], ["Ga", 0.4914, 0.4947, 0.6314], ["Ga", 0.6631, 0.8349, 0.6319], ["Ga", 0.4952, 0.9982, 0.6306], ["Ga", 0.6547, 0.327, 0.6322], ["Ga", 0.8268, 0.668, 0.6315], ["Ga", 0.8297, 0.1672, 0.6319], ["N", 0.1638, 0.6686, 0.6179], ["N", 0.3294, 0.9987, 0.6168], ["N", 0.161, 0.1651, 0.6168], ["N", 0.3278, 0.4982, 0.6165], ["N", 0.4949, 0.8306, 0.6177], ["N", 0.4944, 0.3308, 0.6162], ["N", 0.6578, 0.6648, 0.6177], ["N", 0.8277, 0.0004, 0.6166], ["N", 0.663, 0.1658, 0.6171], ["N", 0.8275, 0.4981, 0.6196], ["N", 0.9926, 0.8322, 0.6164], ["N", 0.9962, 0.3339, 0.6172], ["Ga", 0.1665, 0.667, 0.5737], ["Ga", 0.333, 0.9998, 0.573], ["Ga", 0.166, 0.1667, 0.573], ["Ga", 0.3327, 0.4999, 0.5731], ["Ga", 0.4993, 0.8326, 0.5735], ["Ga", 0.4996, 0.3332, 0.5728], ["Ga", 0.6652, 0.6665, 0.5735], ["Ga", 0.8326, 0.0003, 0.573], ["Ga", 0.6667, 0.1668, 0.5733], ["Ga", 0.8326, 0.4996, 0.5741], ["Ga", 0.9991, 0.8333, 0.5729], ["Ga", 0.9995, 0.3333, 0.5734], ["N", 0.0, 0.5, 0.5587], ["N", 0.1667, 0.8333, 0.5587], ["N", 0.0, 0.0, 0.5587], ["N", 0.1667, 0.3333, 0.5587], ["N", 0.3333, 0.6667, 0.5587], ["N", 0.3333, 0.1667, 0.5587], ["N", 0.5, 0.5, 0.5587], ["N", 0.6667, 0.8333, 0.5587], ["N", 0.5, 0.0, 0.5587], ["N", 0.6667, 0.3333, 0.5587], ["N", 0.8333, 0.6667, 0.5587], ["N", 0.8333, 0.1667, 0.5587], ["Ga", 0.0, 0.5, 0.5146], ["Ga", 0.1667, 0.8333, 0.5146], ["Ga", 0.0, 0.0, 0.5146], ["Ga", 0.1667, 0.3333, 0.5146], ["Ga", 0.3333, 0.6667, 0.5146], ["Ga", 0.3333, 0.1667, 0.5146], ["Ga", 0.5, 0.5, 0.5146], ["Ga", 0.6667, 0.8333, 0.5146], ["Ga", 0.5, 0.0, 0.5146], ["Ga", 0.6667, 0.3333, 0.5146], ["Ga", 0.8333, 0.6667, 0.5146], ["Ga", 0.8333, 0.1667, 0.5146], ["N", 0.1667, 0.6667, 0.5002], ["N", 0.3333, 1.0, 0.5002], ["N", 0.1667, 0.1667, 0.5002], ["N", 0.3333, 0.5, 0.5002], ["N", 0.5, 0.8333, 0.5002], ["N", 0.5, 0.3333, 0.5002], ["N", 0.6667, 0.6667, 0.5002], ["N", 0.8333, 1.0, 0.5002], ["N", 0.6667, 0.1667, 0.5002], ["N", 0.8333, 0.5, 0.5002], ["N", 0.0, 0.8333, 0.5002], ["N", 1.0, 0.3333, 0.5002], ["Ga", 0.1667, 0.6667, 0.4562], ["Ga", 0.3333, 1.0, 0.4562], ["Ga", 0.1667, 0.1667, 0.4562], ["Ga", 0.3333, 0.5, 0.4562], ["Ga", 0.5, 0.8333, 0.4562], ["Ga", 0.5, 0.3333, 0.4562], ["Ga", 0.6667, 0.6667, 0.4562], ["Ga", 0.8333, 1.0, 0.4562], ["Ga", 0.6667, 0.1667, 0.4562], ["Ga", 0.8333, 0.5, 0.4562], ["Ga", 0.0, 0.8333, 0.4562], ["Ga", 1.0, 0.3333, 0.4562], ["N", 0.0, 0.5, 0.4418], ["N", 0.1667, 0.8333, 0.4418], ["N", 0.0, 0.0, 0.4418], ["N", 0.1667, 0.3333, 0.4418], ["N", 0.3333, 0.6667, 0.4418], ["N", 0.3333, 0.1667, 0.4418], ["N", 0.5, 0.5, 0.4418], ["N", 0.6667, 0.8333, 0.4418], ["N", 0.5, 0.0, 0.4418], ["N", 0.6667, 0.3333, 0.4418], ["N", 0.8333, 0.6667, 0.4418], ["N", 0.8333, 0.1667, 0.4418], ["Ga", 0.0, 0.5, 0.3977], ["Ga", 0.1667, 0.8333, 0.3977], ["Ga", 0.0, 0.0, 0.3977], ["Ga", 0.1667, 0.3333, 0.3977], ["Ga", 0.3333, 0.6667, 0.3977], ["Ga", 0.3333, 0.1667, 0.3977], ["Ga", 0.5, 0.5, 0.3977], ["Ga", 0.6667, 0.8333, 0.3977], ["Ga", 0.5, 0.0, 0.3977], ["Ga", 0.6667, 0.3333, 0.3977], ["Ga", 0.8333, 0.6667, 0.3977], ["Ga", 0.8333, 0.1667, 0.3977], ["N", 0.1667, 0.6667, 0.3833], ["N", 0.3333, 1.0, 0.3833], ["N", 0.1667, 0.1667, 0.3833], ["N", 0.3333, 0.5, 0.3833], ["N", 0.5, 0.8333, 0.3833], ["N", 0.5, 0.3333, 0.3833], ["N", 0.6667, 0.6667, 0.3833], ["N", 0.8333, 1.0, 0.3833], ["N", 0.6667, 0.1667, 0.3833], ["N", 0.8333, 0.5, 0.3833], ["N", 0.0, 0.8333, 0.3833], ["N", 1.0, 0.3333, 0.3833], ["H", 0.3333, 1.0, 0.3603], ["H", 0.1667, 0.1667, 0.3603], ["H", 0.3333, 0.5, 0.3603], ["H", 0.5, 0.8333, 0.3603], ["H", 0.6667, 0.6667, 0.3603], ["H", 0.6667, 0.1667, 0.3603], ["H", 0.8333, 0.5, 0.3603], ["H", 0.0, 0.8333, 0.3603], ["H", 1.0, 0.3333, 0.3603], ["Ga", 0.002, 0.5016, 0.0088], ["Ga", 0.1696, 0.8365, 0.0015], ["Ga", 0.0064, 0.0001, 0.9999], ["Ga", 0.1791, 0.3333, 0.9997], ["Ga", 0.3408, 0.6696, 0.9971], ["Ga", 0.3396, 0.1645, 0.9975], ["Ga", 0.51, 0.5008, 0.9955], ["Ga", 0.6737, 0.8403, 0.0], ["Ga", 0.5007, 0.9966, 0.9982], ["Ga", 0.6736, 0.3332, 0.9989], ["Ga", 0.8369, 0.6707, 0.0027], ["Ga", 0.8436, 0.1703, 0.0007], ["N", 0.1725, 0.6686, 0.014], ["N", 0.3381, 0.9995, 0.0145], ["N", 0.1727, 0.1648, 0.0143], ["N", 0.3442, 0.5041, 0.0126], ["N", 0.5021, 0.8335, 0.0142], ["N", 0.5073, 0.335, 0.0128], ["N", 0.6684, 0.6687, 0.014], ["N", 0.8434, 0.0054, 0.0149], ["N", 0.672, 0.1647, 0.0132], ["N", 0.8352, 0.5012, 0.0159], ["N", 0.0043, 0.8362, 0.016], ["N", 0.0103, 0.3375, 0.0149], ["Ga", 0.1703, 0.6693, 0.059], ["Ga", 0.335, 0.0012, 0.058], ["Ga", 0.1677, 0.1657, 0.0579], ["Ga", 0.3362, 0.5016, 0.057], ["Ga", 0.5002, 0.8337, 0.0578], ["Ga", 0.5003, 0.3341, 0.057], ["Ga", 0.6649, 0.6663, 0.0578], ["Ga", 0.8347, 0.0, 0.0584], ["Ga", 0.6662, 0.1656, 0.0576], ["Ga", 0.8311, 0.4997, 0.0597], ["Ga", 0.0006, 0.8345, 0.0591], ["Ga", 0.0015, 0.3317, 0.0593], ["N", 0.0, 0.5, 0.0729], ["N", 0.1667, 0.8333, 0.0729], ["N", 0.0, 0.0, 0.0729], ["N", 0.1667, 0.3333, 0.0729], ["N", 0.3333, 0.6667, 0.0729], ["N", 0.3333, 0.1667, 0.0729], ["N", 0.5, 0.5, 0.0729], ["N", 0.6667, 0.8333, 0.0729], ["N", 0.5, 0.0, 0.0729], ["N", 0.6667, 0.3333, 0.0729], ["N", 0.8333, 0.6667, 0.0729], ["N", 0.8333, 0.1667, 0.0729], ["Ga", 0.0, 0.5, 0.1169], ["Ga", 0.1667, 0.8333, 0.1169], ["Ga", 0.0, 0.0, 0.1169], ["Ga", 0.1667, 0.3333, 0.1169], ["Ga", 0.3333, 0.6667, 0.1169], ["Ga", 0.3333, 0.1667, 0.1169], ["Ga", 0.5, 0.5, 0.1169], ["Ga", 0.6667, 0.8333, 0.1169], ["Ga", 0.5, 0.0, 0.1169], ["Ga", 0.6667, 0.3333, 0.1169], ["Ga", 0.8333, 0.6667, 0.1169], ["Ga", 0.8333, 0.1667, 0.1169], ["N", 0.1667, 0.6667, 0.1313], ["N", 0.3333, 1.0, 0.1313], ["N", 0.1667, 0.1667, 0.1313], ["N", 0.3333, 0.5, 0.1313], ["N", 0.5, 0.8333, 0.1313], ["N", 0.5, 0.3333, 0.1313], ["N", 0.6667, 0.6667, 0.1313], ["N", 0.8333, 1.0, 0.1313], ["N", 0.6667, 0.1667, 0.1313], ["N", 0.8333, 0.5, 0.1313], ["N", 0.0, 0.8333, 0.1313], ["N", 1.0, 0.3333, 0.1313], ["Ga", 0.1667, 0.6667, 0.1754], ["Ga", 0.3333, 1.0, 0.1754], ["Ga", 0.1667, 0.1667, 0.1754], ["Ga", 0.3333, 0.5, 0.1754], ["Ga", 0.5, 0.8333, 0.1754], ["Ga", 0.5, 0.3333, 0.1754], ["Ga", 0.6667, 0.6667, 0.1754], ["Ga", 0.8333, 1.0, 0.1754], ["Ga", 0.6667, 0.1667, 0.1754], ["Ga", 0.8333, 0.5, 0.1754], ["Ga", 0.0, 0.8333, 0.1754], ["Ga", 1.0, 0.3333, 0.1754], ["N", 0.0, 0.5, 0.1898], ["N", 0.1667, 0.8333, 0.1898], ["N", 0.0, 0.0, 0.1898], ["N", 0.1667, 0.3333, 0.1898], ["N", 0.3333, 0.6667, 0.1898], ["N", 0.3333, 0.1667, 0.1898], ["N", 0.5, 0.5, 0.1898], ["N", 0.6667, 0.8333, 0.1898], ["N", 0.5, 0.0, 0.1898], ["N", 0.6667, 0.3333, 0.1898], ["N", 0.8333, 0.6667, 0.1898], ["N", 0.8333, 0.1667, 0.1898], ["Ga", 0.0, 0.5, 0.2338], ["Ga", 0.1667, 0.8333, 0.2338], ["Ga", 0.0, 0.0, 0.2338], ["Ga", 0.1667, 0.3333, 0.2338], ["Ga", 0.3333, 0.6667, 0.2338], ["Ga", 0.3333, 0.1667, 0.2338], ["Ga", 0.5, 0.5, 0.2338], ["Ga", 0.6667, 0.8333, 0.2338], ["Ga", 0.5, 0.0, 0.2338], ["Ga", 0.6667, 0.3333, 0.2338], ["Ga", 0.8333, 0.6667, 0.2338], ["Ga", 0.8333, 0.1667, 0.2338], ["N", 0.1667, 0.6667, 0.2483], ["N", 0.3333, 1.0, 0.2483], ["N", 0.1667, 0.1667, 0.2483], ["N", 0.3333, 0.5, 0.2483], ["N", 0.5, 0.8333, 0.2483], ["N", 0.5, 0.3333, 0.2483], ["N", 0.6667, 0.6667, 0.2483], ["N", 0.8333, 1.0, 0.2483], ["N", 0.6667, 0.1667, 0.2483], ["N", 0.8333, 0.5, 0.2483], ["N", 0.0, 0.8333, 0.2483], ["N", 1.0, 0.3333, 0.2483], ["H", 0.3333, 1.0, 0.2712], ["H", 0.1667, 0.1667, 0.2712], ["H", 0.3333, 0.5, 0.2712], ["H", 0.5, 0.8333, 0.2712], ["H", 0.6667, 0.6667, 0.2712], ["H", 0.6667, 0.1667, 0.2712], ["H", 0.8333, 0.5, 0.2712], ["H", 0.0, 0.8333, 0.2712], ["H", 1.0, 0.3333, 0.2712], ["O", 0.1484, 0.8339, 0.9604], ["Pr", 0.3122, 0.8665, 0.9211], ["O", 0.7309, 0.9304, 0.7802], ["Pr", 0.9235, 0.2014, 0.8647], ["O", 0.6472, 0.6975, 0.7222], ["O", 0.7234, 0.347, 0.9591], ["O", 0.8642, 0.5644, 0.7359], ["Pr", 0.8166, 0.371, 0.7059], ["O", 0.5178, 0.8558, 0.7245], ["O", 0.2074, 0.0399, 0.8254], ["Ti", 0.3299, 0.329, 0.6974], ["O", 0.6563, 0.4211, 0.7874], ["O", 0.1161, 0.7483, 0.849], ["O", 0.6882, 0.88, 0.9606], ["O", 0.7674, 0.9877, 0.8436], ["O", 0.9796, 0.0063, 0.6724], ["O", 0.1394, 0.9634, 0.7679], ["Ti", 0.1357, 0.6759, 0.8137], ["O", 0.1542, 0.3255, 0.6732], ["Ti", 0.8147, 0.0951, 0.7629], ["Pr", 0.1093, 0.7602, 0.7416], ["Pr", 0.1993, 0.3967, 0.7834], ["O", 0.4523, 0.4464, 0.6712], ["O", 0.3779, 0.447, 0.824], ["O", 0.9747, 0.8628, 0.7175], ["Ti", 0.1324, 0.9906, 0.6944], ["O", 0.9668, 0.4181, 0.8872], ["Ti", 0.0172, 0.6018, 0.883], ["Ti", 0.1724, 0.5085, 0.6966], ["O", 0.4991, 0.8274, 0.8881], ["Pr", 0.5616, 0.7188, 0.9275], ["Pr", 0.1456, 0.4729, 0.9293], ["O", 0.4425, 0.106, 0.7764], ["O", 0.322, 0.4688, 0.7209], ["O", 0.641, 0.6754, 0.8583], ["Ti", 0.9982, 0.817, 0.9387], ["Pr", 0.3531, 0.6064, 0.8608], ["O", 0.722, 0.2948, 0.8371], ["O", 0.5392, 0.0431, 0.8267], ["O", 0.2077, 0.6566, 0.8932], ["O", 0.1448, 0.1638, 0.715], ["O", 0.3127, 0.1543, 0.672], ["Ti", 0.2918, 0.2439, 0.8316], ["O", 0.4959, 0.7849, 0.8255], ["O", 0.971, 0.9016, 0.854], ["O", 0.1801, 0.3193, 0.9592], ["Ti", 0.3053, 0.1189, 0.7592], ["O", 0.0147, 0.4992, 0.6744], ["O", 0.4339, 0.2691, 0.7223], ["O", 0.6789, 0.8676, 0.6737], ["Ti", 0.9558, 0.1106, 0.9352], ["O", 0.5638, 0.2851, 0.8997], ["Ti", 0.5941, 0.943, 0.8532], ["O", 0.3335, 0.6748, 0.9554], ["O", 0.8248, 0.7223, 0.7894], ["O", 0.9828, 0.587, 0.7892], ["O", 0.5366, 0.508, 0.9534], ["Ti", 0.8185, 0.5661, 0.7753], ["O", 0.289, 0.0032, 0.7193], ["O", 0.006, 0.3271, 0.7199], ["Pr", 0.327, 0.2867, 0.9224], ["O", 0.474, 0.2478, 0.8327], ["Ti", 0.4711, 0.6643, 0.7282], ["O", 0.1103, 0.8944, 0.9041], ["O", 0.9854, 0.6269, 0.9223], ["O", 0.8854, 0.2008, 0.9592], ["O", 0.4923, 0.9916, 0.9567], ["Ti", 0.1859, 0.9827, 0.8644], ["Ti", 0.618, 0.2423, 0.8047], ["O", 0.1388, 0.8614, 0.6712], ["O", 0.6181, 0.1395, 0.7183], ["O", 0.8197, 0.0369, 0.7211], ["O", 0.1111, 0.229, 0.83], ["Pr", 0.988, 0.9817, 0.8028], ["O", 0.5007, 0.0013, 0.6725], ["O", 0.846, 0.5975, 0.8719], ["O", 0.0032, 0.9854, 0.9565], ["O", 0.6177, 0.2955, 0.6735], ["O", 0.8066, 0.6926, 0.6721], ["O", 0.8061, 0.7589, 0.912], ["O", 0.3459, 0.1563, 0.9575], ["Ti", 0.4725, 0.1491, 0.6987], ["O", 0.2851, 0.2443, 0.7831], ["O", 0.2505, 0.7882, 0.7849], ["O", 0.8527, 0.681, 0.9623], ["Pr", 0.5953, 0.6488, 0.8063], ["O", 0.1949, 0.6137, 0.7284], ["Ti", 0.8048, 0.8111, 0.6978], ["Ti", 0.9886, 0.1766, 0.6996], ["Pr", 0.4918, 0.9145, 0.7822], ["O", 0.656, 0.114, 0.8789], ["O", 0.0782, 0.2339, 0.9075], ["Pr", 0.6783, 0.1488, 0.9308], ["O", 0.7196, 0.1816, 0.777], ["O", 0.8292, 0.1702, 0.6738], ["O", 0.3506, 0.5051, 0.9064], ["O", 0.4436, 0.6461, 0.7674], ["O", 0.3148, 0.6342, 0.6733], ["O", 0.2597, 0.1768, 0.8725], ["O", 0.8193, 0.0475, 0.9092], ["Pr", 0.7283, 0.5046, 0.9248], ["Ti", 0.5397, 0.1843, 0.8653], ["O", 0.1739, 0.539, 0.8222], ["Ti", 0.6347, 0.9894, 0.6972], ["Ti", 0.8203, 0.7488, 0.8712], ["O", 0.9886, 0.1755, 0.7765], ["O", 0.3657, 0.0117, 0.8763]]}, "definitions": "The barrier for holes is the channel's valence edge less the insulator's, and that for electrons is the insulator's conduction edge less the channel's. By our own rule, the glass's valence edge passes over one filled level for every 20 anions, which in oxides usually puts it 0.2 to 0.7 eV under the highest, and with nitrogen can put it further. Its conduction edge passes over up to as many empty levels that are spread over fewer than ten atoms.", "run_times": ["r²SCAN and HSE06 on the channel's crystal in our DFT code (4 atoms): 11 s on 16 vCPUs (Intel Xeon).", "melt, quench and vibrations of the glass with PET-MAD, 6 runs (98 atoms): 2,115 to 2,864 s each on 4 vCPUs (AMD EPYC).", "r²SCAN relaxation of the glass in our DFT code, 6 runs (98 atoms): 189 to 895 s each on 16 vCPUs (AMD EPYC).", "levels of the glass in our DFT code, once with HSE06 and twice with dielectric-dependent PBE0, 6 runs (98 atoms): 251 to 770 s each on 16 vCPUs (AMD EPYC, Intel Xeon).", "melt and quench of the insulator on the channel with PET-MAD, 10 runs (275 atoms): 1,199 to 3,864 s each on 16 vCPUs (AMD EPYC).", "r²SCAN relaxation of the stack in our DFT code, 10 runs (365 atoms): 576 to 1,372 s each on 16 vCPUs (AMD EPYC, Intel Xeon)."]}